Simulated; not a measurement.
{"formula": "CaMg5Ag6", "space_group": "Immm", "property": "Bader charges", "method": {"name": "r²SCAN, with Bader's analysis of the density", "program": "our DFT code", "known_error": "In our tests on over 100 crystals, our DFT code's and VASP's mean charges of an element differed by 0.01 e in the median, and by about 0.3 e at most, in perchlorates, where our DFT code's match a calculation with all the electrons."}, "notes": ["Sites are numbered by element in the order of the structure's list, and are given only where an element's atoms differ by 0.05 e or more.", "A Bader charge is not an oxidation state: in a salt it's usually smaller, and in an alloy it also counts how the atoms share the space.", "Our own script averages the atoms' charges, and gives any maximum of the density on a bond between two like atoms of a non-metal or metalloid to those atoms.", "Electrons between the atoms, as in an electride, count as an atom's unless the density has a maximum there."], "structure": {"cell": {"a": 4.774, "b": 6.792, "c": 14.232}, "sites": [["Ca", "2a", 0, 0, 0], ["Mg", "2d", 0.5, 0, 0.5], ["Mg", "4i", 0, 0, 0.3319], ["Mg", "4j", 0.5, 0, 0.1629], ["Ag", "4h", 0, 0.2273, 0.5], ["Ag", "8l", 0, 0.2621, 0.1741]], "relaxed_in": "r²SCAN", "starting_structure": "a calculated one from the Alexandria database"}, "values": {"mean_charges_e": {"Ca": 1.34, "Mg": 1.52, "Ag": -1.49}, "charges_of_unlike_sites_e": {"Mg1": 1.51, "Mg2": 1.56, "Mg3": 1.49, "Ag1": -1.59, "Ag2": -1.44}, "mean_basin_volumes_Å3": {"Ca": 13.2, "Mg": 6.8, "Ag": 30.6}}, "ground_state": {"method": "r²SCAN", "program": "our DFT code", "energy_above_hull_meV_per_atom": 35, "magnetic_order": "none"}, "run_times": {"this_property": ["Our DFT code, r²SCAN single point with Bader charges (12 atoms, 432 k-points): 12 s on 16 vCPUs (AMD EPYC)."]}}